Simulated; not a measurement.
{"formula": "C3H5NO3", "space_group": "P2_1/c", "property": "refractive index and optical absorption", "method": {"name": "r²SCAN+rVV10 by independent particles, moved to HSE06's gap, without excitons, local fields, phonons or spin–orbit coupling", "program": "dft", "known_error": "In our tests on three crystals of molecules or rare-gas atoms the refractive index was 6 to 9% too high, partly because their relaxed cells are denser than the measured ones."}, "notes": ["Local fields, which are strong in a molecule or a molecular ion, would lower the index most along its bonds, and can halve the birefringence, though they hardly changed a carbonate's.", "The onsets rest on HSE06's gap, which is too narrow in such crystals, and leave out excitons, which lower a real edge and so take back much of that error, or reverse it. In our two tests, that gap lay 0.3 and 0.4 eV above the measured edge of absorption.", "Coordinates of k are in the reciprocal axes of the conventional cell.", "The remaining notes are on the crystal's structure and ground state.", "In a crystal of molecules, the gap in r²SCAN+rVV10 was typically 35 to 45% narrower than by G₀W₀ in our tests."], "structure": {"cell": {"a": 7.383, "b": 9.012, "c": 6.835, "beta": 116.94}, "sites": [["C", "4e", 0.0566, 0.1336, 0.1822], ["C", "4e", 0.161, 0.6644, 0.3728], ["C", "4e", 0.4128, 0.5831, 0.2647], ["H", "4e", 0.1546, 0.0322, 0.6957], ["H", "4e", 0.1753, 0.7215, 0.8284], ["H", "4e", 0.25, 0.6563, 0.5515], ["H", "4e", 0.2816, 0.213, 0.1401], ["H", "4e", 0.4582, 0.4984, 0.1804], ["O", "4e", 0.1352, 0.2406, 0.1138], ["O", "4e", 0.1468, 0.0211, 0.2739], ["O", "4e", 0.4804, 0.1939, 0.1463], ["N", "4e", 0.2358, 0.561, 0.2651]], "relaxed_in": "r²SCAN+rVV10", "starting_structure": "a measured one from the Crystallography Open Database"}, "values": {"refractive_index_at_long_wavelengths": 1.61, "electronic_permittivity": 2.6, "refractive_index_at_589_nm": 1.63, "refractive_index_at_589_nm_by_polarisation": {"nearly perpendicular to the ab plane": 1.52, "along b": 1.65, "at 6° from a": 1.71}, "birefringence_at_long_wavelengths": 0.178, "birefringence_at_589_nm": 0.19, "abbe_number": 53, "onset_of_direct_absorption_at_1_per_μm_eV": 6.38, "onset_above_band_gap_eV": 0.07, "onset_of_direct_absorption_at_10_per_μm_eV": 6.63, "direct_absorption_at_589_nm_per_μm": 0, "efficiency_of_an_ideal_solar_cell_0.5_μm_thick_by_direct_absorption_percent": 0.0}, "ground_state": {"method": "r²SCAN+rVV10", "program": "dft", "energy_above_hull_meV_per_atom": 153, "magnetic_order": "none"}, "notes_on_the_results": {"notes": ["Every transition is moved up by 1.15 eV, which makes the least direct gap 6.34 eV, as in HSE06. The band gap in HSE06 is 6.31 eV, and without phonons nothing is absorbed between the two.", "The transition across r²SCAN+rVV10's least direct gap, at a point near k = (0, 0, 0.11), is weak: its Kane energy 2|p|²/m is 0.11 eV, as a mean over polarisations. The first transition at that point whose mean Kane energy is 1 eV or more lies 0.31 eV higher.", "Some polarisation reaches 1 per μm at 6.35 eV, and at 6.58 eV all of them do, a spread of 0.24 eV. The first polarisation lies at 7° from a and the last nearly perpendicular to the ab plane, 87° apart.", "Up to 13 eV, the mean ε₂, smoothed by 0.1 eV, has peaks of 2.7 at 7.1 eV, 2.4 at 8.6 eV and 2.3 at 10.0 eV.", "The remaining notes are on the crystal's structure and ground state.", "Its volume ends 7% smaller than in the measured structure from which it began. The calculation leaves out thermal and zero-point expansion."]}, "run_times": {"this_property": ["HSE06 single point with band energies (48 atoms, 20 k-points, bands at 8 k-points): 24 s on 16 vCPUs (AMD EPYC).", "r²SCAN+rVV10 single point with independent-particle optics (48 atoms, 48 k-points, 186 bands, k·p interpolation between the k-points): 35 s on 16 vCPUs (AMD EPYC).", "r²SCAN+rVV10 single point with independent-particle optics (48 atoms, 48 k-points, 1 k-point for the optics, 74 empty bands): 21 s on 16 vCPUs (AMD EPYC).", "Together these used 21 vCPU-minutes."]}}